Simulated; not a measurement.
{"formula": "Fe3NiN", "space_group": "Pm-3m", "property": "surface energy and work function", "of": {"face": "(1 1 1)", "termination": "half a plane of N, with Fe3Ni at 1.09 Å beneath it as cut"}, "method": {"name": "r²SCAN on a slab", "program": "dft", "known_error": "In our r²SCAN tests on four faces of Fe and Ni, work functions were 0.25 to 1.0 eV too low, and Fe's mean surface energy matched measurement; other magnets' are untested."}, "notes": ["The slab was started in the crystal's magnetic order, and no other was tried at the face.", "The surface stress is rough: in our test on one face of a metal, it went from 0.8 to 1.9 N/m with the mesh and the thickness.", "The moments are sizes, for each element's outermost atoms, however deep those lie. Each is within a sphere whose radius is about 0.4 of its atom's shortest bond, so a change in that bond at the face changes the value by that alone.", "The cut leaves half of one plane on each side, and a face that ends in a whole plane can have very different values.", "The cut breaks 24.4 Fe–Fe (2.66 Å), 24.4 Fe–Ni (2.66 Å) and 12.2 Fe–N (1.88 Å) bonds per nm², for the two new faces together.", "The slab is bare and stoichiometric. A learned potential (PET-OMat) chose its cut and starting positions, from which r²SCAN relaxed it. A reconstruction may have been missed, and no other thickness was tried.", "The remaining notes are on the crystal's structure and ground state.", "r²SCAN can give a metal moments that are too large, or that the real one lacks, and can choose the wrong order."], "caution": "The crystal's structure or ground state is in some doubt; see the notes after the results.", "structure": {"cell": {"a": 3.766}, "sites": [["Fe", "3c", 0, 0.5, 0.5], ["Ni", "1a", 0, 0, 0], ["N", "1b", 0.5, 0.5, 0.5]], "relaxed_in": "r²SCAN", "starting_structure": "a calculated one from the Materials Project", "slab": {"atoms": 50, "thickness_A": 10.9, "surface_cell": {"a": 5.33, "b": 9.22, "gamma": 90.0}}}, "values": {"surface_energy_J_per_m2": 1.99, "work_function_eV": 5.28, "tensile_surface_stress_averaged_over_directions_N_per_m": 2.2, "outer_atoms_move_out_from_slab_middle_A": {"N": 0.05}, "moment_within_spheres_of_topmost_atoms_μB": {"Fe": 2.73, "Ni": 0.9}, "their_moment_within_spheres_in_the_crystal_μB": {"Fe": 2.57, "Ni": 0.85}}, "ground_state": {"method": "r²SCAN", "program": "dft", "energy_above_hull_meV_per_atom": 57, "magnetic_order": "ferromagnetic"}, "notes_on_the_results": {"notes": ["Another cut of this face gives 2.01 J/m², as the mean of its two sides.", "The remaining notes are on the crystal's structure and ground state.", "Learned potentials relaxed some other structures of this formula and put them higher, and DFT didn't calculate them, so one may still be lower."]}, "run_times": {"this_property": ["The learned potential PET-OMat, first guess at the structure, which DFT may not use (5 atoms): 8 s on 4 vCPUs (AMD EPYC).", "The learned potential PET-OMat, screening and relaxations of candidate slabs, 3 runs (at most 96 atoms): from 35 s (1 face) to 2.7 min (7 faces) on 16 vCPUs (AMD EPYC), summing to 4.0 min.", "r²SCAN relaxation in a fixed cell, 5 runs (spin-polarised, cell with vacuum): from 27 s (15 atoms, 100 k-points, 5 steps) to 3.4 min (50 atoms, 28 k-points, 8 steps) on 16 vCPUs (AMD EPYC), summing to 6.8 min.", "r²SCAN single point, 7 runs (spin-polarised): from 22 s (15 atoms, 225 k-points, cell with vacuum) to 2.6 min (50 atoms, 66 k-points, cell with vacuum) on 16 vCPUs (AMD EPYC), summing to 8.9 min.", "r²SCAN single point, 3 runs (5 atoms, spin-polarised): from 26 s (4,050 k-points) to 72 s (4,125 k-points) on 4 vCPUs (AMD EPYC), summing to 2.8 min.", "Together these used 5.5 vCPU-hours.", "These runs were for 5 cuts of its faces together."]}}